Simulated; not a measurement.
{"formula": "MgHgS2", "space_group": "Pna2_1", "property": "elastic stiffness", "method": {"name": "r²SCAN, from the stresses under strains of about 1% with the atoms relaxed, at 0 K", "program": "dft", "known_error": "In our tests of r²SCAN on semiconductors and insulators without moments, the bulk modulus was typically 6% from the measured one (167 crystals), and the shear modulus 4%, mostly too high (57)."}, "notes": ["The constants are the independent ones, in Voigt's notation, with x along a and y in the plane of a and b.", "The first three moduli are a polycrystal's, as Hill's means of Reuss's and Voigt's bounds, and they give the sound speeds and the Debye temperature. The hydrostatic bulk modulus is a single crystal's, in the limit of zero pressure. The minimum conductivity is Cahill's estimate of what vibrations alone would carry in the same solid fully disordered, at high temperature, and isn't the crystal's.", "An elastically stable crystal can still have unstable vibrations.", "The values leave out spin–orbit coupling.", "The remaining notes are on the crystal's structure and ground state.", "The gap in r²SCAN is typically 20 to 30% too narrow, by our tests."], "values": {"bulk_modulus_GPa": 58.8, "shear_modulus_GPa": 17.4, "young_modulus_GPa": 47.6, "poisson_ratio": 0.37, "elastically_stable": true, "elastic_constants_GPa": {"C11": 83.6, "C12": 49.1, "C13": 42.7, "C22": 81.6, "C23": 42.3, "C33": 95.9, "C44": 15.1, "C55": 14.8, "C66": 16.7}, "density_g_per_cm3": 4.95, "hydrostatic_bulk_modulus_GPa": 58.8, "bulk_modulus_bounds_GPa": [58.8, 58.8], "shear_modulus_bounds_GPa": [17.1, 17.8], "universal_anisotropy_index": 0.2, "bulk_over_shear_modulus": 3.37, "young_moduli_along_x_y_z_GPa": [50.0, 48.8, 68.5], "linear_compressibilities_along_x_y_z_per_TPa": [5.72, 6.13, 5.18], "longitudinal_sound_speed_km_per_s": 4.07, "transverse_sound_speed_km_per_s": 1.88, "mean_sound_speed_km_per_s": 2.12, "debye_temperature_K": 218, "minimum_lattice_thermal_conductivity_W_per_m_K": 0.52}, "structure": {"cell": {"a": 7.107, "b": 8.167, "c": 6.687}, "sites": [["Mg", "4a", 0.0837, 0.1247, 0], ["Hg", "4a", 0.0874, 0.624, 0.0017], ["S", "4a", 0.0745, 0.1175, 0.3661], ["S", "4a", 0.0894, 0.6334, 0.3859]], "relaxed_in": "r²SCAN", "starting_structure": "a calculated one from the Alexandria database"}, "ground_state": {"method": "r²SCAN", "program": "dft", "energy_above_hull_meV_per_atom": 35, "magnetic_order": "none"}, "run_times": {"this_property": ["r²SCAN relaxation in a fixed cell for the elastic constants, 7 runs (16 atoms, 48 k-points): from 11 s (3 steps) to 23 s (5 steps) on 16 vCPUs (AMD EPYC), summing to 2.3 min."]}}